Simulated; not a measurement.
{"formula": "Y2CoSi", "space_group": "P2_1/m", "property": "plasma frequency and Fermi velocity", "method": {"name": "r²SCAN", "program": "The DFT code and BoltzTraP2 26.3.1", "known_error": "In our tests on 28 metals, its plasma frequencies missed the measured ones by 13% in the median and were mostly too high, most of all in the magnets Fe and FeSn, at 1.7 and 2.6 times the measured."}, "notes": ["BoltzTraP2 interpolated the bands from 330 irreducible k-points. The sums over the Fermi surface are at 300 K, without spin–orbit coupling. The plasma frequency is Drude's, unscreened. All electrons are taken to have one mean free path λ, which isn't calculated. Correlations that make electrons heavier are left out.", "These are the figures of the magnetic order that is given, and can change much with that order.", "The remaining notes are on the crystal's structure and ground state.", "r²SCAN puts the magnetic metals Cr, Fe and Co too low in energy beside many of their compounds, so one that has been made can seem unstable, most of all where that element is among its competing phases.", "r²SCAN can give a metal moments that are too large, or that the real one lacks, and can choose the wrong order."], "caution": "The crystal's structure or ground state is in some doubt; see the notes after the results.", "values": {"plasma_frequency_eV": 1.87, "rms_fermi_velocity_1e5_m_per_s": 2.45, "resistivity_times_mean_free_path_1e-16_ohm_m2": 35.7, "lowest_plasma_frequency_eV": 1.36, "highest_plasma_frequency_eV": 2.26, "resistivity_times_mean_free_path_along_best_axis_1e-16_ohm_m2": 25.4, "resistivity_times_mean_free_path_along_worst_axis_1e-16_ohm_m2": 60.1}, "structure": {"cell": {"a": 5.794, "b": 4.078, "c": 7.94, "beta": 113.23}, "sites": [["Y", "2e", 0.2014, 0.25, 0.4192], ["Y", "2e", 0.718, 0.25, 0.9374], ["Co", "2e", 0.1538, 0.25, 0.7776], ["Si", "2e", 0.6451, 0.25, 0.2891]], "relaxed_in": "r²SCAN", "starting_structure": "a calculated one from the Alexandria database"}, "ground_state": {"method": "r²SCAN", "program": "dft", "energy_above_hull_meV_per_atom": 88, "magnetic_order": "antiferromagnetic"}, "notes_on_the_results": {"notes": ["The plasma frequency is 2.26 eV at 6° from the normal to the ab plane, 1.88 along b and 1.36 at 6° from a, with a root mean square of 1.87. On their own k-mesh, these sums have 0.48 states per eV and atom at the Fermi level.", "The resistivity times λ is 25.4 × 10⁻¹⁶ Ω m² normal to the ab plane, 35.7 along b and 60.1 along a, with a harmonic mean of 35.7.", "The remaining notes are on the crystal's structure and ground state.", "Another structure of this formula, one from OQMD in space group Amm2, lies 16 meV per atom below the crystal."]}, "run_times": {"this_property": ["r²SCAN single point with band energies, 3 runs (8 atoms, 528 k-points, spin-polarised): from 38 s (bands at 126 k-points) to 45 s (bands at 320 k-points) on 16 vCPUs (AMD EPYC), summing to 2.1 min.", "BoltzTraP2, band interpolation and Boltzmann transport, 2 runs (8 atoms, 12 bands): 4 s (126 irreducible k-points) and 4 s (330 irreducible k-points) on 4 vCPUs (Intel Xeon).", "Together these used 35 vCPU-minutes."]}}